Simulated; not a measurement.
{"formula": "ZnSnSb2", "space_group": "I-42d", "property": "lattice thermal conductivity", "of": {"temperature_K": 600}, "method": {"name": "the phonons' Boltzmann equation with three-phonon, four-phonon and isotope scattering, and wave-like tunnelling between branches, on forces from r²SCAN+rVV10", "program": "The DFT code, phono3py 4.13 and FourPhonon 1.3, with our own scripts for the force constants", "known_error": "In our test of r²SCAN near 300 K on 44 crystals that are bonded in three dimensions, it lay typically 13% above single crystals' measured values and 50% above polycrystals', and one in ten was off by a factor of 2."}, "notes": ["The crystal is taken as perfectly ordered, and any mixing of its elements on one kind of site, as in a solid solution, would usually lower the conductivity, and greatly if their masses differ widely.", "The conductivity is a mean over directions, for the perfect lattice as it is at 0 K, whether or not that survives to this temperature.", "The force constants were fitted to the forces in 140 randomly displaced supercells, without the long-range forces of Born charges, for which the crystal's gap in r²SCAN+rVV10 is too narrow.", "The strongest bonds set the cubic forces' share, which says little of a loosely held atom.", "The carriers' medians are weighted by the heat that each mode carries, and that of the free path needn't be the product of the other two. These medians follow whichever modes still carry the heat, so more scattering can raise them.", "Branches are counted from the lowest at each wavevector.", "The phonons' mesh has 1,210 wavevectors, and a listed mode's share of the heat is that of all its equivalent wavevectors together. The modes nearest Γ also stand for the longer waves that the mesh misses, so their shares, and those of the lowest frequencies, depend on the mesh. The four-phonon rates are sampled at random, so the lifetime and share of a mode that is scattered mostly that way can be far off.", "Tunnelling between branches is in the conductivity, and is left out of the shares of the heat and of the medians. Tunnelling isn't calculated again for any figure in grains, with one isotope or without four-phonon scattering.", "The grains' walls are taken to scatter every phonon.", "Wavevectors q are in the reciprocal axes of the conventional cell.", "The values leave out spin–orbit coupling.", "The remaining notes are on the crystal's structure and ground state.", "With spin–orbit coupling a gap in r²SCAN+rVV10 is usually too narrow, so it needn't be nearer the real one than the gap without."], "caution": "The crystal's structure or ground state is in some doubt; see the notes after the results.", "structure": {"cell": {"a": 6.28, "c": 12.601}, "sites": [["Zn", "4a", 0, 0, 0], ["Sn", "4b", 0, 0, 0.5], ["Sb", "8d", 0.2233, 0.25, 0.125]], "relaxed_in": "r²SCAN+rVV10", "starting_structure": "a calculated one from the Materials Project"}, "values": {"conductivity_W_per_m_K": 5.2, "conductivity_by_axis_W_per_m_K": {"a": 5.4, "b": 5.4, "c": 5.0}, "isotopically_pure_conductivity_W_per_m_K": 5.3, "conductivity_in_100_nm_grains_W_per_m_K": 2.9, "lattice_thermal_diffusivity_mm2_per_s": 4.0, "isochoric_heat_capacity_MJ_per_m3_K": 1.32, "heat_carriers": {"median_free_path_nm": 74, "median_speed_km_per_s": 2.0, "median_lifetime_ps": 34, "percent_of_heat_capacity_that_carries_half_the_heat": 1.1}, "frequency_below_which_heat_is_carried_cm-1": {"50%": 33, "90%": 78}, "percent_of_heat_by_frequency_cm-1": {"0 to 20": 27, "20 to 40": 35, "40 to 60": 21, "60 to 80": 8, "80 to 100": 4, "100 to 120": 2, "over 120": 3}, "percent_of_heat_by_branch": {"1": 26, "2": 26, "3": 20, "4": 4, "5": 3, "6": 4, "7 to 24": 17}, "modes_that_carry_the_most_heat": [{"branch": 3, "at": "q = (1/11, 0, 0)", "equivalent_wavevectors": 4, "frequency_cm-1": 17, "speed_km_per_s": 3.6, "lifetime_ps": 190, "percent_of_heat": 4.8}, {"branch": 3, "at": "q = (1/11, 0, 1/5)", "equivalent_wavevectors": 8, "frequency_cm-1": 28, "speed_km_per_s": 3.7, "lifetime_ps": 61, "percent_of_heat": 3.0}, {"branch": 2, "at": "q = (1/11, 0, 1/5)", "equivalent_wavevectors": 8, "frequency_cm-1": 17, "speed_km_per_s": 2.3, "lifetime_ps": 150, "percent_of_heat": 2.8}, {"branch": 2, "at": "q = (1/11, 0, 0)", "equivalent_wavevectors": 4, "frequency_cm-1": 12, "speed_km_per_s": 2.3, "lifetime_ps": 260, "percent_of_heat": 2.6}, {"branch": 1, "at": "q = (1/11, 0, 0)", "equivalent_wavevectors": 4, "frequency_cm-1": 11, "speed_km_per_s": 2.3, "lifetime_ps": 260, "percent_of_heat": 2.6}, {"branch": 1, "at": "q = (1/11, 0, 1/5)", "equivalent_wavevectors": 8, "frequency_cm-1": 12, "speed_km_per_s": 1.7, "lifetime_ps": 260, "percent_of_heat": 2.5}, {"branch": 3, "at": "q = (0, 0, 1/5)", "equivalent_wavevectors": 2, "frequency_cm-1": 19, "speed_km_per_s": 3.6, "lifetime_ps": 150, "percent_of_heat": 2.1}, {"branch": 3, "at": "q = (1/11, 1/11, 0)", "equivalent_wavevectors": 4, "frequency_cm-1": 27, "speed_km_per_s": 3.8, "lifetime_ps": 78, "percent_of_heat": 1.9}], "heat_capacity_weighted_anharmonic_linewidth_percent_of_frequency": 2.1, "cubic_forces_at_classical_thermal_displacements_percent_of_harmonic": 27, "four_phonon_percent_of_heat_carrying_phonons_scattering": 26, "tunnelling_percent_of_conductivity": 4}, "ground_state": {"method": "r²SCAN+rVV10", "program": "dft", "energy_above_hull_meV_per_atom": 0, "magnetic_order": "none"}, "notes_on_the_results": {"notes": ["The conductivity would be 39% higher without four-phonon scattering, and unchanged in the relaxation-time approximation.", "Our own correction for the longest sound waves, which phono3py's mesh samples poorly, gives 12% of the conductivity.", "A separate calculation of its harmonic spectrum, by frozen waves, found no imaginary mode at its own wavevectors.", "The remaining notes are on the crystal's structure and ground state.", "In r²SCAN+rVV10, a gap as narrow as this crystal's is often half the real one, or less."]}, "run_times": {"this_property": ["Drawing of randomly displaced supercells: 1 s on 4 vCPUs (Intel Xeon).", "r²SCAN+rVV10 single point, 128 runs: from 12 s (24 atoms, 12 k-points) to 2.0 min (40 atoms, 9 k-points) on 16 vCPUs, summing to 70 min.", "r²SCAN+rVV10 single point, 16 runs (24 atoms, 9 k-points): 38 s to 1.9 min each on 4 vCPUs, summing to 19 min.", "phono3py and FourPhonon, phonon Boltzmann transport with three-phonon scattering and randomly sampled four-phonon processes, after a fit of force constants to given forces (8 atoms, 1,210 three-phonon q-points): 94 s on 16 vCPUs (AMD EPYC).", "Together these used 20 vCPU-hours."]}}